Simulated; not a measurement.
{"formula": "MnSnO3", "space_group": "C2/c", "property": "refractive index and optical absorption", "method": {"name": "r²SCAN+U by independent particles, moved to HSE06's gap, without excitons, local fields, phonons or spin–orbit coupling", "program": "dft", "known_error": "We have no test on magnets, and in our tests on 54 other crystals with direct gaps over 1.2 eV, it missed the refractive index measured below the gap by 3% on average."}, "notes": ["In a magnet one shift for all transitions is crude, and those within an ion's own shell, which colour many such crystals, are missing.", "The onsets share the error of HSE06's gap. In our tests on eight chalcogenides of divalent manganese, HSE06 missed the measured gap by 0.3 eV on average, and was about 1 eV too narrow in the one oxide.", "The remaining notes are on the crystal's structure and ground state.", "In our tests on oxides of divalent Mn or Ni, the gap in r²SCAN with a U was mostly too narrow, by up to 1.8 eV.", "r²SCAN+U can choose the wrong magnetic order, or give one to a crystal that really has none."], "caution": "The crystal's structure or ground state is in some doubt; see the notes after the results.", "values": {"refractive_index_at_long_wavelengths": 1.92, "electronic_permittivity": 3.69, "refractive_index_at_589_nm": 1.97, "refractive_index_at_589_nm_by_polarisation": {"at 11° from c": 1.96, "along b": 1.96, "at 17° from a": 1.99}, "birefringence_at_long_wavelengths": 0.027, "birefringence_at_589_nm": 0.031, "abbe_number": null, "onset_of_direct_absorption_at_1_per_μm_eV": 3.2, "onset_above_band_gap_eV": 0.79, "onset_of_direct_absorption_at_10_per_μm_eV": 4.71, "direct_absorption_at_589_nm_per_μm": 0, "efficiency_of_an_ideal_solar_cell_0.5_μm_thick_by_direct_absorption_percent": 3.0}, "structure": {"cell": {"a": 10.387, "b": 9.242, "c": 5.554, "beta": 96.57}, "sites": [["Mn", "4e", 0, 0.112, 0.25], ["Mn", "4e", 0, 0.7099, 0.25], ["Sn", "8f", 0.2493, 0.4209, 0.0459], ["O", "8f", 0.1263, 0.064, 0.6249], ["O", "8f", 0.1275, 0.2395, 0.0669], ["O", "8f", 0.1461, 0.4364, 0.7123]], "relaxed_in": "r²SCAN+U (U = 1.7 eV on Mn)", "starting_structure": "a calculated one from the Alexandria database"}, "ground_state": {"method": "r²SCAN+U", "program": "dft", "energy_above_hull_meV_per_atom": 77, "magnetic_order": "antiferromagnetic"}, "notes_on_the_results": {"notes": ["Every transition is moved up by 0.92 eV, which makes the least direct gap 2.57 eV, as in HSE06. The band gap in HSE06 is 2.40 eV, and without phonons nothing is absorbed between the two.", "The transition across r²SCAN+U's least direct gap, at Γ, is forbidden or nearly so: its Kane energy 2|p|²/m is under 0.01 eV. The first transition at that point whose mean Kane energy is 1 eV or more lies 1.67 eV higher.", "Direct absorption that is under 1 per μm, but can still matter in a thick piece, begins at the least direct gap of 2.57 eV.", "Some polarisation reaches 1 per μm at 3.08 eV, and at 3.70 eV all of them do, a spread of 0.62 eV. The first polarisation lies along b and the last at 32° from c, 90° apart.", "Up to 10 eV, the mean ε₂, smoothed by 0.1 eV, has a peak of 3.5 at 8.2 eV.", "The mean index rises by 0.0422 from 656 to 486 nm, for an Abbe number of 23.0, which doesn't count, since the crystal absorbs at or near those wavelengths.", "Sunlight (AM1.5G) offers 7.5 mA/cm² above the band gap of 2.40 eV, of which a film 500 nm thick on a mirror, with no reflection at its front, absorbs 1.6 by direct transitions. With only the radiative loss of a perfect absorber with that gap, a film's efficiency would be 3.0%.", "The remaining notes are on the crystal's structure and ground state.", "Another structure of this formula, a measured one (COD 1004021) in space group R-3, lies 75 meV per atom below the crystal."]}, "run_times": {"this_property": ["HSE06 single point with band energies (20 atoms, 36 k-points, bands at 5 k-points, spin-polarised): 2.1 min on 16 vCPUs (Intel Xeon).", "r²SCAN+U single point with independent-particle optics (20 atoms, 147 k-points, 172 bands, k·p interpolation between the k-points, spin-polarised): 3.6 min on 16 vCPUs (Intel Xeon).", "r²SCAN+U single point with independent-particle optics (20 atoms, 147 k-points, 1 k-point for the optics, 49 empty bands, spin-polarised): 97 s on 16 vCPUs (Intel Xeon).", "Together these used 2.0 vCPU-hours."]}}